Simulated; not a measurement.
{"formula": "K2SrTiO4", "space_group": "Pmn2_1", "property": "effective masses", "method": {"name": "r²SCAN without spin–orbit coupling or phonons, as the bare bands' conductivity masses, averaged over each edge's carriers at 300 K", "program": "The DFT code and BoltzTraP2 26.3.1", "known_error": "We have no test on bands as narrow as its holes', whose masses depend strongly on the functional, and whose real carriers often hop as small polarons, while in our tests the electrons' masses of 12 semiconductors were 8% off HSE06's."}, "notes": ["A carrier's mass is the harmonic mean over directions.", "The distance to the next band is the least at one k-point, among the states within 0.1 eV of the edge.", "The remaining notes are on the crystal's structure and ground state.", "In a wide-gap oxide of Ti, V, Nb, Ta, Mo or W, the gap in r²SCAN is typically 0 to 15% below the measured edge of absorption, by our tests."], "structure": {"cell": {"a": 7.249, "b": 7.293, "c": 5.872}, "sites": [["K", "4b", 0.2366, 0.1541, 0], ["Sr", "2a", 0, 0.3787, 0.4871], ["Ti", "2a", 0, 0.6713, 0.9731], ["O", "2a", 0, 0.4342, 0.0766], ["O", "2a", 0, 0.664, 0.6658], ["O", "4b", 0.2135, 0.7913, 0.0546]], "relaxed_in": "r²SCAN", "starting_structure": "a calculated one from the Alexandria database"}, "values": {"electron_mass_mₑ": 0.65, "electron_masses_by_direction_mₑ": {"along c": 0.6, "along a": 0.65, "along b": 0.72}, "electron_density_of_states_mass_mₑ": 0.64, "effective_density_of_conduction_states_at_300_K_per_cm3": 1.3e+19, "conduction_bottom_at": "Γ", "distance_to_the_next_conduction_band_eV": 1.26, "hole_mass_mₑ": 17, "hole_masses_by_direction_mₑ": {"along b": 12, "along a": 15, "along c": 35}, "hole_density_of_states_mass_mₑ": 18, "effective_density_of_valence_states_at_300_K_per_cm3": 1.8e+21, "valence_top_at": "Γ", "distance_to_the_next_valence_band_eV": 0.0}, "ground_state": {"method": "r²SCAN", "program": "dft", "energy_above_hull_meV_per_atom": 60, "magnetic_order": "none"}, "run_times": {"this_property": ["r²SCAN single point with band energies (16 atoms, 36 k-points, bands at 39 k-points): 55 s on 4 vCPUs (Intel Xeon).", "r²SCAN single point with band energies, 4 runs (16 atoms, 36 k-points): from 29 s (bands at 127 k-points) to 41 s (bands at 168 k-points) on 16 vCPUs (Intel Xeon), summing to 2.3 min.", "BoltzTraP2, band interpolation and Boltzmann transport (16 atoms, 7 bands, 302 irreducible k-points): 4 s on 4 vCPUs (AMD EPYC).", "Together these used 41 vCPU-minutes."]}}